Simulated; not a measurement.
{"material": "amorphous SiO₂/largely crystalline HfO₂ with an oxide layer of 75% Nb and 25% Be", "family": "dipole layers between amorphous silica and largely crystalline hafnia", "design": {"dopant": "Nb", "codopant": "Be", "share": 25}, "added_cations_1e14_per_cm2": {"Be": 1.81, "Nb": 5.44}, "method": "Learned potentials made this structure. NEP89 quenched the two films, and PET-MAD relaxed them, and then, with every mass set to 25 u, melted the middle of the stack at 5000 K, held it at 3200 K for 4.5 ps, cooled it to 1400 K in 9 ps and then to 100 K, and relaxed it. r²SCAN at 500 eV (PAW, Γ point, dipole correction) then relaxed it for up to 12 steps, towards 0.12 eV/Å. Atoms tagged 0 stayed where the potentials put them, and those tagged 2 moved as one body. The undoped stacks' and crystalline oxides' values were calculated beforehand in the DFT code, with the same PAW files. A threshold shift is the vacuum step of a blank, which is the same stack with a layer of HfO₂, less this stack's.", "check_against_measurements": "This method missed its check: for six elements, differences between mean shifts were 0.32 V off, where 0.25 was allowed and predicting no change gives 0.44. That supports a large change's direction, and not its size. The other quantities are unchecked. No measured shift was compared for Be. No measured shift was compared for Nb.", "limits": "There is no silicon channel, gate metal or fixed charge, and the layer was put at the interface by hand. The potentials have no explicit long-range electrostatics. PET-MAD's energies favour large dipoles more than r²SCAN's do, so it probably exaggerates differences between layers. The slab's free faces can set its gap. The melt's height is fixed by an assumed volume for each oxide, which the added thickness mostly repeats.", "note": "This is one small glass. Its step scatters from glass to glass by 0.6 to 1.2 V, depending on the layer, so only the mean of many is a prediction. A state's shares are as the DFT code divides it among the atoms, and another division would give other shares.", "zero_of_the_shifts": "The blank only adds HfO₂ to HfO₂, which should shift nothing, yet its vacuum step lies 0.26 ± 0.05 V from that of the stack with no layer, for an unknown cause. So the zero of these shifts is unsure by about that much, and those from the blank were mostly more negative than the measured ones. This layer's mean shift is negative from the blank and positive from the stack with no layer, so the calculation doesn't show which way it moves a threshold.", "threshold_shift_of_all_cells_V": {"mean": -0.161, "standard_error": 0.064, "cells": 128, "mean_from_the_stack_with_no_layer": 0.104}, "r2SCAN": {"vacuum_step_hafnia_less_silica_eV": -1.9, "slab_gap_eV": 3.175, "highest_filled_state_shares": {"Si": 0.04, "O": 0.94, "Hf": 0.0, "Nb": 0.01, "Be": 0.02}, "lowest_empty_state_shares": {"Si": 0.0, "O": 0.31, "Hf": 0.07, "Nb": 0.62, "Be": 0.0}, "threshold_shift_V": 0.299, "largest_force_left_eV_per_angstrom": 0.104, "dopants": {"Be": {"effective_coordination_number": 2.87, "oxygen_bond_angstrom": 1.56, "share_of_its_oxygens_on_Si": 0.33, "share_of_its_oxygens_on_Hf": 0.17}, "Nb": {"effective_coordination_number": 3.91, "oxygen_bond_angstrom": 1.871, "share_of_its_oxygens_on_Si": 0.1, "share_of_its_oxygens_on_Hf": 0.45}}, "Si_O_Si_bridges": 46, "oxygens_on_one_Si": 4, "O_O_bonds": 0}, "structure_from_the_learned_potentials": {"cell_angstrom": [10.5, 10.5, 29.0], "elements": "Si Si Si Si O Si O O O O O O O O Si O Si O O O O Si Si O Si O Si Si O Si O Si O O Si O O Si Si O Si O O O Si O Si O O O O O O O O Si O O O Si O O O O O O Si O O O Si O O O O Hf Hf Hf O O Hf O Hf O Hf O O Hf O O Hf Hf O O Hf Hf O O Hf Hf O O O O Hf O O Hf O Hf O O Hf O O O O O O O Hf O O O O Hf Hf O O O O O Hf Hf O O O O O O O O Hf Hf O O O O Nb O Be O Nb O O Nb O O O Nb O Be O Nb O O Nb O O", "tags": "1011010101001010100110011001000000101001000111001101111100101101010111101222222221111221111221211111112211122121212122121112112122111222121222221111111111111111111111111", "positions_angstrom": [[5.407, 1.056, 10.958], [0.029, 0.477, 6.162], [3.028, 0.448, 12.442], [1.322, 1.136, 9.807], [0.359, 4.674, 5.523], [9.49, 2.674, 10.843], [9.82, 3.483, 7.545], [9.167, 1.28, 11.584], [0.684, 6.24, 7.733], [6.788, 0.421, 11.53], [0.181, 1.954, 5.511], [3.672, 9.9, 7.814], [9.976, 7.734, 9.832], [10.15, 7.222, 5.534], [4.829, 3.813, 9.475], [7.643, 7.976, 5.612], [10.274, 6.258, 9.125], [6.54, 6.491, 7.41], [8.519, 3.264, 5.242], [4.813, 10.409, 9.999], [0.902, 8.263, 11.921], [5.299, 6.483, 8.422], [2.772, 0.63, 7.213], [4.951, 5.546, 12.952], [8.293, 10.5, 11.149], [7.267, 3.893, 7.464], [9.726, 9.904, 8.683], [3.608, 5.129, 11.992], [4.418, 3.445, 7.913], [9.18, 8.419, 6.038], [9.658, 9.838, 5.363], [4.358, 3.107, 6.343], [4.987, 6.878, 5.331], [2.139, 1.494, 8.441], [10.291, 5.268, 11.976], [1.559, 10.446, 6.371], [3.185, 9.314, 12.484], [0.732, 6.16, 6.103], [6.57, 6.749, 5.822], [5.155, 7.954, 9.093], [3.713, 6.039, 5.994], [9.44, 8.628, 7.658], [3.912, 6.239, 7.598], [5.517, 2.475, 10.144], [4.11, 9.197, 9.216], [3.016, 6.65, 11.752], [8.556, 4.02, 8.419], [9.779, 0.637, 7.607], [4.467, 1.177, 12.273], [9.314, 6.584, 12.085], [2.232, 6.563, 5.601], [0.401, 2.423, 10.093], [5.665, 5.228, 9.39], [8.842, 9.154, 11.897], [8.39, 3.08, 9.713], [9.876, 7.964, 11.465], [7.074, 5.351, 5.171], [8.817, 5.601, 8.742], [9.486, 3.864, 11.908], [9.993, 3.36, 5.934], [0.435, 5.452, 10.413], [2.201, 0.879, 11.124], [3.708, 4.437, 5.646], [0.531, 10.21, 9.593], [3.584, 1.677, 6.254], [2.869, 4.13, 12.957], [7.146, 3.866, 5.84], [3.73, 4.322, 10.572], [2.822, 8.606, 10.013], [8.396, 10.161, 9.572], [2.479, 8.165, 11.548], [5.812, 2.971, 5.609], [0.704, 2.842, 19.985], [0.712, 6.66, 23.776], [7.715, 6.659, 23.769], [4.214, 0.04, 22.298], [5.964, 2.705, 23.399], [7.714, 0.042, 22.3], [5.964, 4.176, 22.006], [9.466, 6.704, 21.813], [9.463, 2.705, 23.405], [2.569, 0.105, 18.364], [4.273, 9.425, 18.714], [7.613, 0.332, 20.107], [0.747, 9.748, 18.185], [5.965, 6.703, 21.813], [9.465, 4.176, 22.015], [4.318, 4.293, 18.214], [0.45, 5.938, 16.133], [4.151, 5.544, 19.955], [7.636, 9.392, 18.636], [7.715, 5.29, 22.296], [7.71, 3.853, 23.826], [4.289, 0.352, 20.192], [0.714, 5.292, 22.301], [7.684, 3.894, 17.701], [7.75, 2.792, 19.508], [6.134, 5.334, 18.307], [0.718, 4.174, 18.482], [2.503, 1.712, 19.693], [9.808, 2.769, 17.84], [0.65, 5.243, 13.302], [2.461, 1.456, 21.816], [2.463, 9.428, 22.015], [9.479, 1.641, 19.641], [9.375, 0.1, 18.2], [9.42, 5.258, 18.253], [0.712, 0.043, 22.302], [5.966, 1.453, 21.816], [6.06, 6.742, 19.736], [2.46, 6.707, 21.818], [7.568, 9.416, 16.65], [4.214, 5.291, 22.297], [3.054, 7.099, 14.919], [4.216, 6.657, 23.771], [8.968, 7.765, 17.88], [9.463, 9.427, 22.01], [4.215, 3.85, 23.824], [8.692, 7.764, 14.952], [5.965, 9.425, 22.009], [5.935, 1.746, 19.582], [7.807, 8.052, 20.086], [7.749, 5.586, 20.248], [0.713, 1.41, 23.776], [0.755, 5.549, 20.125], [9.393, 6.728, 19.696], [2.464, 2.704, 23.402], [0.682, 0.317, 20.067], [7.712, 9.101, 23.826], [0.711, 9.102, 23.827], [5.926, 8.252, 18.362], [5.774, 2.938, 17.844], [2.48, 6.912, 19.699], [2.463, 7.955, 23.403], [4.215, 9.1, 23.825], [0.714, 3.853, 23.829], [4.1, 8.097, 20.174], [7.714, 1.41, 23.775], [0.739, 8.047, 19.364], [4.213, 1.408, 23.77], [2.464, 4.177, 22.012], [9.463, 1.456, 21.819], [5.964, 7.953, 23.399], [9.463, 7.954, 23.399], [7.84, 2.442, 16.295], [3.039, 7.99, 17.845], [2.443, 3.072, 18.085], [8.657, 0.169, 14.646], [2.169, 1.795, 15.496], [4.239, 2.87, 19.836], [5.251, 0.813, 16.422], [5.727, 0.333, 17.993], [1.974, 7.047, 16.462], [2.017, 3.596, 15.288], [10.292, 2.45, 14.728], [4.788, 6.282, 14.696], [0.894, 8.522, 16.483], [3.828, 1.412, 16.191], [4.597, 5.175, 16.147], [9.407, 1.491, 15.864], [0.798, 0.809, 16.522], [1.695, 4.308, 13.868], [2.285, 5.649, 17.98], [9.132, 6.636, 16.285], [2.311, 0.962, 13.805], [5.83, 0.052, 15.191], [7.248, 9.395, 14.945], [5.965, 7.681, 14.809], [7.89, 5.31, 16.142]]}, "structure_after_r2SCAN": {"cell_angstrom": [10.5, 10.5, 29.0], "elements": "Si Si Si Si O Si O O O O O O O O Si O Si O O O O Si Si O Si O Si Si O Si O Si O O Si O O Si Si O Si O O O Si O Si O O O O O O O O Si O O O Si O O O O O O Si O O O Si O O O O Hf Hf Hf O O Hf O Hf O Hf O O Hf O O Hf Hf O O Hf Hf O O Hf Hf O O O O Hf O O Hf O Hf O O Hf O O O O O O O Hf O O O O Hf Hf O O O O O Hf Hf O O O O O O O O Hf Hf O O O O Nb O Be O Nb O O Nb O O O Nb O Be O Nb O O Nb O O", "tags": "1011010101001010100110011001000000101001000111001101111100101101010111101222222221111221111221211111112211122121212122121112112122111222121222221111111111111111111111111", "positions_angstrom": [[5.423, 1.069, 10.932], [0.029, 0.477, 6.162], [3.055, 0.463, 12.415], [1.321, 1.152, 9.805], [0.359, 4.674, 5.523], [9.495, 2.67, 10.821], [9.82, 3.483, 7.545], [9.2, 1.258, 11.542], [0.684, 6.24, 7.733], [6.808, 0.443, 11.514], [0.181, 1.954, 5.511], [3.672, 9.9, 7.814], [9.974, 7.741, 9.825], [10.15, 7.222, 5.534], [4.82, 3.816, 9.446], [7.643, 7.976, 5.612], [10.272, 6.264, 9.108], [6.54, 6.491, 7.41], [8.519, 3.264, 5.242], [4.845, 10.409, 9.983], [0.877, 8.279, 11.914], [5.299, 6.483, 8.422], [2.772, 0.63, 7.213], [5.096, 5.554, 12.524], [8.296, 10.502, 11.12], [7.267, 3.893, 7.464], [9.726, 9.904, 8.683], [3.612, 5.17, 11.813], [4.418, 3.445, 7.913], [9.18, 8.419, 6.038], [9.658, 9.838, 5.363], [4.358, 3.107, 6.343], [4.987, 6.878, 5.331], [2.139, 1.494, 8.441], [10.282, 5.255, 11.918], [1.559, 10.446, 6.371], [3.172, 9.327, 12.457], [0.732, 6.16, 6.103], [6.57, 6.749, 5.822], [5.143, 7.95, 9.104], [3.713, 6.039, 5.994], [9.44, 8.628, 7.658], [3.912, 6.239, 7.598], [5.518, 2.499, 10.145], [4.115, 9.206, 9.208], [2.984, 6.678, 11.629], [8.556, 4.02, 8.419], [9.779, 0.637, 7.607], [4.494, 1.18, 12.245], [9.294, 6.56, 12.036], [2.232, 6.563, 5.601], [0.415, 2.452, 10.085], [5.662, 5.229, 9.399], [8.779, 9.129, 11.896], [8.386, 3.058, 9.697], [9.859, 7.952, 11.456], [7.074, 5.351, 5.171], [8.817, 5.601, 8.742], [9.451, 3.868, 11.876], [9.993, 3.36, 5.934], [0.435, 5.445, 10.378], [2.206, 0.903, 11.118], [3.708, 4.437, 5.646], [0.51, 10.232, 9.612], [3.584, 1.677, 6.254], [2.98, 4.232, 12.906], [7.146, 3.866, 5.84], [3.621, 4.316, 10.424], [2.793, 8.669, 9.984], [8.383, 10.14, 9.556], [2.453, 8.2, 11.507], [5.812, 2.971, 5.609], [0.937, 2.833, 19.486], [0.954, 6.652, 23.329], [7.957, 6.652, 23.322], [4.457, 0.033, 21.851], [6.206, 2.698, 22.952], [7.956, 0.035, 21.853], [6.206, 4.168, 21.559], [9.709, 6.696, 21.366], [9.706, 2.697, 22.958], [2.798, 0.014, 17.892], [4.53, 9.393, 18.27], [7.86, 0.322, 19.681], [0.936, 9.712, 17.726], [6.208, 6.696, 21.366], [9.707, 4.168, 21.568], [4.586, 4.297, 17.801], [0.763, 5.864, 15.907], [4.429, 5.532, 19.564], [7.868, 9.381, 18.172], [7.957, 5.283, 21.849], [7.952, 3.845, 23.379], [4.526, 0.34, 19.73], [0.957, 5.285, 21.854], [7.915, 3.865, 17.256], [7.996, 2.786, 19.094], [6.364, 5.315, 17.884], [0.96, 4.171, 17.972], [2.723, 1.642, 19.237], [9.999, 2.763, 17.368], [0.681, 5.234, 13.219], [2.703, 1.448, 21.369], [2.705, 9.421, 21.568], [9.703, 1.64, 19.196], [9.578, 0.082, 17.766], [9.644, 5.205, 17.868], [0.954, 0.035, 21.855], [6.208, 1.445, 21.369], [6.318, 6.729, 19.306], [2.703, 6.699, 21.371], [7.775, 9.196, 16.196], [4.456, 5.284, 21.85], [3.381, 7.08, 14.518], [4.458, 6.65, 23.324], [9.307, 7.751, 17.449], [9.706, 9.42, 21.563], [4.457, 3.843, 23.377], [9.088, 7.723, 14.545], [6.207, 9.417, 21.562], [6.179, 1.733, 19.157], [8.067, 8.037, 19.62], [7.992, 5.573, 19.81], [0.956, 1.402, 23.33], [1.016, 5.524, 19.667], [9.651, 6.701, 19.255], [2.706, 2.697, 22.955], [0.922, 0.301, 19.607], [7.955, 9.094, 23.379], [0.953, 9.095, 23.38], [6.163, 8.216, 17.945], [6.024, 2.919, 17.456], [2.749, 6.873, 19.273], [2.705, 7.947, 22.956], [4.457, 9.092, 23.378], [0.957, 3.845, 23.382], [4.326, 8.114, 19.754], [7.957, 1.402, 23.328], [1.037, 8.013, 18.913], [4.456, 1.401, 23.324], [2.706, 4.17, 21.566], [9.706, 1.448, 21.372], [6.207, 7.946, 22.952], [9.705, 7.946, 22.952], [7.972, 2.36, 15.92], [3.389, 7.873, 17.408], [2.628, 2.877, 17.563], [8.965, 0.118, 14.336], [2.506, 1.853, 15.492], [4.427, 2.849, 19.372], [5.674, 0.838, 16.013], [6.072, 0.289, 17.581], [2.308, 7.002, 16.056], [2.114, 3.604, 15.148], [10.355, 2.58, 14.343], [5.094, 6.224, 14.286], [1.247, 8.483, 16.053], [4.264, 1.46, 15.86], [4.854, 5.118, 15.74], [9.624, 1.531, 15.482], [0.988, 0.829, 16.209], [1.748, 4.289, 13.751], [2.633, 5.533, 17.595], [9.447, 6.595, 15.874], [2.411, 1.013, 13.789], [6.191, 0.041, 14.764], [7.546, 9.339, 14.473], [6.293, 7.608, 14.331], [8.164, 5.295, 15.728]]}, "run_times": ["melt and quench of 2 cells with the learned potential PET-MAD, 64 runs (169 atoms): 3,645 to 6,798 s each on 4 vCPUs (AMD EPYC).", "r²SCAN relaxation, 128 runs (169 atoms): 113 to 1,267 s each on 16 vCPUs (AMD EPYC, Intel Xeon).", "HSE06 single point, 4 runs (169 atoms): 490 to 841 s each on 16 vCPUs (AMD EPYC, Intel Xeon)."]}